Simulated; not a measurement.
{"formula": "YIr2", "space_group": "Fd-3m", "property": "relaxed structure and ground state", "method": {"name": "r²SCAN0", "program": "dft", "in_general": "The crystal is relaxed with density functional theory in a plane-wave PAW code, using r²SCAN0, a hybrid of r²SCAN with a quarter of exact exchange, with spin. DFT starts from a learned potential's guess (PET-MAD or PET-OMat) where that lies near the starting structure, and from the starting structure too where the guess goes far. A few collinear magnetic orders are tried wherever a moment survives, and the relaxation keeps the starting symmetry unless such an order lowers it. All this is at 0 K, for perfectly ordered crystals, without zero-point energy, spin–orbit coupling, a Hubbard U or long-range dispersion forces. Here r²SCAN relaxes each crystal first and searches its magnetic orders. r²SCAN0 then relaxes it again on a coarser k-mesh, and its energy is corrected to the usual mesh by the change that r²SCAN shows between the two. In HSE06, where we tested it, that leaves an error of about 2 meV per atom in an insulator, and up to 20 in a metal. Where both functionals give a crystal no moments and a gap of over 0.15 eV, and r²SCAN shows that the coarser mesh displaces its structure, that is corrected in the same way."}, "notes": ["r²SCAN0 began from r²SCAN's result, and ran on a coarser k-mesh. Its energy is corrected to the usual mesh by the change that r²SCAN shows between the two, which in a metal leaves it uncertain by 5 to 20 meV per atom."], "values": {"volume_Å3_per_atom": 17.54, "density_g_per_cm3": 14.94, "formation_energy_eV_per_atom": -0.941, "band_gap_eV": 0.0, "magnetic_order": "none"}, "structure": {"origin_choice": 2, "cell": {"a": 7.495}, "sites": [["Y", "8a", 0.125, 0.125, 0.125], ["Ir", "16d", 0.5, 0.5, 0.5]], "relaxed_in": "r²SCAN0", "starting_structure": "a measured one from the Crystallography Open Database", "before_relaxation": {"space_group": "Fd-3m", "origin_choice": 2, "cell": {"a": 7.5}, "sites": [["Y", "8a", 0.125, 0.125, 0.125], ["Ir", "16d", 0.5, 0.5, 0.5]]}}, "measured": ["Measured at an unlisted temperature: a = 7.500 Å (Compton and Matthias, Acta Crystallographica 12, 651, 1959; COD 2310885). The relaxed volume is 0.2% smaller."], "notes_on_the_results": {"notes": ["Relaxed YIr₂: space group Fd-3m, 6 atoms in the primitive cell, 17.54 Å³ per atom, 14.94 g/cm³", "Neighbours: Y has 12 Ir at 3.11 Å and 4 Y at 3.25 Å. Ir has 6 Ir at 2.65 Å and 6 Y at 3.11 Å [icosahedron].", "Formation energy: −0.941 eV per atom, from hcp Y (space group P6_3/mmc, antiferromagnetic in the lowest state that our search found in r²SCAN0, unlike the real metal) and fcc Ir (space group Fm-3m).", "Magnetism: no moments. No lower state with moments came from a search in r²SCAN, or from a start with high spins in r²SCAN0.", "r²SCAN had relaxed the crystal to 17.85 Å³ per atom.", "Band gap (r²SCAN0): none, so it is a metal."]}, "run_times": {"this_calculation": ["r²SCAN single point, 7 runs (6 atoms): from 4 s (7×7×7 k-mesh, light settings) to 10 s (7×7×7 k-mesh, spin-polarised, light settings) on 4 vCPUs (AMD EPYC), summing to 45 s.", "r²SCAN relaxation (6 atoms, 7×7×7 k-mesh, 5 steps): 6 s on 4 vCPUs (AMD EPYC).", "r²SCAN0 single point, 3 runs (6 atoms, 5×5×5 k-mesh): from 12 s to 2.7 min (spin-polarised) on 16 vCPUs, summing to 4.2 min.", "r²SCAN0 relaxation (6 atoms, 5×5×5 k-mesh, 5 steps): 55 s on 16 vCPUs (AMD EPYC).", "Together these used 84 vCPU-minutes."]}}